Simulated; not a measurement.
{"series": "CH3N(CH2)CH2CN(CH3)CH3* → CH3N(CH)CH2CN(CH3)CH3* + H*, on the clean faces of conductors", "what_changes": "the face", "about": "These values are gathered from the members' own records, and the series may have further members that aren't given here. A pair of members is compared in the methods that have both. The methods disagree on it if two put it in opposite orders, each by more than any stated margin, and it's otherwise too close to tell if one is within that margin. Signs are counted likewise. A percentage is null where the mean size is within the margin. Agreement between methods doesn't show that they're right.", "quantities": [{"quantity": "the reaction's energy, in eV", "methods_and_checks": ["Plane-wave PAW DFT. rev-vdW-DF2 made the structures and vibrations, from starts that learned potentials proposed, and r²SCAN+rVV10, optB88-vdW and RPBE are single points on those structures. optB88-vdW is close kin to rev-vdW-DF2, so their agreement shows little, and RPBE has no dispersion, so it binds large fragments too weakly. A star marks what is adsorbed. Each fragment is alone in its cell on a clean face, where a film that grows is crowded and rough. Energies are electronic, with no zero-point energy unless they say so. Against 9 binding energies of H, O and small molecules on Ru, Rh and Ir, derived from measurements, the mean absolute error was 0.33 eV (29% of the mean size) in rev-vdW-DF2, 0.49 (43%) in r²SCAN+rVV10, 0.33 (29%) in optB88-vdW and 0.29 (25%) in RPBE. In rev-vdW-DF2, all of them were too strong. RPBE's error is mostly that of NH₃ and two alkanes, which it binds too weakly or not at all. In rev-vdW-DF2, 7 differences between them of over 0.2 eV (0.61 on average) were 25% off, and 100% had the right sign. So rev-vdW-DF2 missed our pass mark (0.2 eV and 25%, with differences under 50% off and 85% right in sign). Trends between faces are barely tested. No measured case had a halogen, a precursor or a large ligand, or was on Mo or a compound."], "members": [{"member": "Co(0001)", "rev-vdW-DF2": -0.18, "r²SCAN+rVV10": -0.11, "optB88-vdW": -0.09, "RPBE": -0.11}, {"member": "Ni(111)", "rev-vdW-DF2": 0.05, "r²SCAN+rVV10": 0.04, "optB88-vdW": 0.15, "RPBE": 0.15}], "agreement": {"margin": 0.05, "all methods but RPBE": {"on_each_member's_sign": {"agree": 1, "disagree": 0, "too_close_to_tell": 1}, "on_each_pair's_order": {"agree": 1, "disagree": 0}}, "all methods": {"on_each_member's_sign": {"agree": 1, "disagree": 0, "too_close_to_tell": 1}, "on_each_pair's_order": {"agree": 1, "disagree": 0}}, "r²SCAN+rVV10 against rev-vdW-DF2": {"on_each_member's_sign": {"agree": 1, "disagree": 0, "too_close_to_tell": 1}, "on_each_pair's_order": {"agree": 1, "disagree": 0}, "mean_difference": 0.03, "mean_absolute_difference_as_percent_of_the_mean_size": 34.8, "mean_absolute_difference_in_changes_between_members_as_percent_of_their_mean_size": 34.8}, "optB88-vdW against rev-vdW-DF2": {"on_each_member's_sign": {"agree": 1, "disagree": 0, "too_close_to_tell": 1}, "on_each_pair's_order": {"agree": 1, "disagree": 0}, "mean_difference": 0.095, "mean_absolute_difference_as_percent_of_the_mean_size": 82.6, "mean_absolute_difference_in_changes_between_members_as_percent_of_their_mean_size": 4.3}, "RPBE against rev-vdW-DF2": {"on_each_member's_sign": {"agree": 1, "disagree": 0, "too_close_to_tell": 1}, "on_each_pair's_order": {"agree": 1, "disagree": 0}, "mean_difference": 0.085, "mean_absolute_difference_as_percent_of_the_mean_size": 73.9, "mean_absolute_difference_in_changes_between_members_as_percent_of_their_mean_size": 13.0}}}, {"quantity": "the barrier, as the rise from the reactants to the highest of them, the top and the products, in eV", "methods_and_checks": ["Plane-wave PAW DFT. rev-vdW-DF2 made the structures and vibrations, from starts that learned potentials proposed, and r²SCAN+rVV10, optB88-vdW and RPBE are single points on those structures. optB88-vdW is close kin to rev-vdW-DF2, so their agreement shows little, and RPBE has no dispersion, so it binds large fragments too weakly. A star marks what is adsorbed. Each fragment is alone in its cell on a clean face, where a film that grows is crowded and rough. Energies are electronic, with no zero-point energy unless they say so. Against 15 barriers of small molecules on Ru, Rh, Ir and NiAl, derived from measurements (three are those of functionals that match molecular beams, one of them RPBE), the mean absolute error was 0.41 eV (46% of the mean size) in rev-vdW-DF2, 0.50 (55%) in r²SCAN+rVV10, 0.35 (39%) in optB88-vdW and 0.16 (18%) in RPBE. On average rev-vdW-DF2 put the 7 from the gas 0.56 eV (77%) too low, the 5 splittings on the surface 0.29 eV (31%) too low and the 3 recombinations 0.28 eV (22%) too high. In rev-vdW-DF2, 29 differences between them of over 0.2 eV (0.87 on average) were 58% off, and 86% had the right sign. So rev-vdW-DF2 missed our pass mark (0.2 eV and 25%, with differences under 50% off and 85% right in sign). RPBE met it. Trends between faces are barely tested. No measured case had a halogen, a precursor or a large ligand, or was on Mo or a silicide."], "members": [{"member": "Co(0001)", "rev-vdW-DF2": 0.32, "r²SCAN+rVV10": 0.49, "optB88-vdW": 0.37, "RPBE": 0.36}, {"member": "Ni(111)", "rev-vdW-DF2": 0.62, "r²SCAN+rVV10": 0.52, "optB88-vdW": 0.74, "RPBE": 0.73}], "agreement": {"margin": 0.05, "all methods but RPBE": {"on_each_member's_sign": {"agree": 2, "disagree": 0}, "on_each_pair's_order": {"agree": 0, "disagree": 0, "too_close_to_tell": 1}}, "all methods": {"on_each_member's_sign": {"agree": 2, "disagree": 0}, "on_each_pair's_order": {"agree": 0, "disagree": 0, "too_close_to_tell": 1}}, "r²SCAN+rVV10 against rev-vdW-DF2": {"on_each_member's_sign": {"agree": 2, "disagree": 0}, "on_each_pair's_order": {"agree": 0, "disagree": 0, "too_close_to_tell": 1}, "mean_difference": 0.035, "mean_absolute_difference_as_percent_of_the_mean_size": 28.7, "mean_absolute_difference_in_changes_between_members_as_percent_of_their_mean_size": 90.0}, "optB88-vdW against rev-vdW-DF2": {"on_each_member's_sign": {"agree": 2, "disagree": 0}, "on_each_pair's_order": {"agree": 1, "disagree": 0}, "mean_difference": 0.085, "mean_absolute_difference_as_percent_of_the_mean_size": 18.1, "mean_absolute_difference_in_changes_between_members_as_percent_of_their_mean_size": 23.3}, "RPBE against rev-vdW-DF2": {"on_each_member's_sign": {"agree": 2, "disagree": 0}, "on_each_pair's_order": {"agree": 1, "disagree": 0}, "mean_difference": 0.075, "mean_absolute_difference_as_percent_of_the_mean_size": 16.0, "mean_absolute_difference_in_changes_between_members_as_percent_of_their_mean_size": 23.3}}}]}